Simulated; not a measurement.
{"formula": "Cd2SiO4", "space_group": "Fddd", "property": "a first look at the mean thermal expansion and, from orthorhombic up, each axis's", "method": {"name": "quasi-harmonic phonons in a learned potential, starting from the crystal as relaxed in r²SCAN", "program": "the learned potential PET-OMat", "settings": {"potential": "PET-OMat"}, "run_in": "PET-OMat", "in_general": "The potential, not DFT, relaxes the crystal, whose phonons are calculated with it pulled and pushed. Grüneisen's relation gives the expansion, at the volume of 0 K. A potential's phonons can change erratically with strain. Which axis expands most is often wrong. The potential gives the forces and stresses. Our own scripts relax the crystal and take its compliance and force constants by finite differences, phonopy interpolates those, and the scripts sum over the modes."}, "values": {"mean_linear_thermal_expansion_at_300_K_by_a_learned_potential_in_10⁻⁶/K": null, "mean_linear_thermal_expansion_from_300_to_1000_K_by_a_learned_potential_in_10⁻⁶/K": null, "mean_Grüneisen_parameter_at_300_K_by_a_learned_potential": null, "thermal_pressure_coefficient_at_300_K_by_a_learned_potential_in_MPa/K": null, "Reuss_bulk_modulus_at_300_K_by_a_learned_potential_in_GPa": null, "heat_capacity_at_constant_pressure_at_300_K_by_a_learned_potential_in_J/(K·mol_of_atoms)": null, "thermal_expansion_along_a_at_300_K_by_a_learned_potential_in_10⁻⁶/K": null, "thermal_expansion_along_b_at_300_K_by_a_learned_potential_in_10⁻⁶/K": null, "thermal_expansion_along_c_at_300_K_by_a_learned_potential_in_10⁻⁶/K": null}, "structure": {"origin_choice": 2, "cell": {"a": 6.013, "b": 9.815, "c": 11.871}, "sites": [["Cd", "16f", 0.125, 0.4407, 0.125], ["Si", "8a", 0.125, 0.125, 0.125], ["O", "32h", 0.0306, 0.2709, 0.4488]], "relaxed_in": "r²SCAN", "starting_structure": "a calculated one from the Materials Project"}, "notes_on_the_results": {"notes": ["Thermal expansion, quasi-harmonic to first order, in the learned potential PET-OMat, which learned PBE. The potential itself relaxed the crystal, to 13.10 Å³ per atom, and every value here is for that structure, which DFT didn't relax. The expansion isn't settled, since some modes change so steeply with strain that the approximation fails by 300 K, as it does near a soft mode or in a very anharmonic crystal. Taken at face value it gives a mean linear coefficient of 22.0 × 10⁻⁶/K. The numbers that follow may be far off, and aren't counted as results. The phonons are on a dense mesh, with the crystal pulled and pushed a little. The axes are those of its cell in Fddd, with a = 6.11, b = 10.03 and c = 11.98 Å. The values along them are very unsure: the length of our pulls alone can part two equivalent directions by 10 × 10⁻⁶/K, as it did when hcp Zr was treated as orthorhombic. It leaves out electrons, spins, defects, melting and other changes of phase, and any anharmonicity beyond the modes' shift with strain.", "At 300 K the mean linear coefficient is 22.0 × 10⁻⁶/K: 22.4 along a, 28.2 along b and 15.4 along c. The mean coefficient is 16.1 at 100 K, 20.4 at 200 K, 22.8 at 400 K and 23.3 at 500 K. By 700 K its length along an axis has changed by over 1.7%, beyond which this first-order theory isn't trusted. At face value, and if the crystal stays solid, it gives an average of 23.5 from 300 to 1000 K, which isn't counted as a result. The modes and the stiffness are kept as at 0 K, so a real crystal's coefficient usually rises further when hot.", "At 300 K the coefficient is the mean Grüneisen parameter, 2.81, times the heat capacity, 2.39 J/(K cm³), over three times the bulk modulus, 101.7 GPa by Reuss's bound, all at the volume that zero-point motion gives at 0 K. The first two multiply to the thermal pressure coefficient, by which the pressure rises at fixed volume: 6.71 MPa/K.", "The lowest third of the modes, at 105 cm⁻¹ on average and with 76% of their kinetic energy on Cd, have a Grüneisen parameter of 4.67, and add 15.6 × 10⁻⁶/K to the mean coefficient. For the middle third (278 cm⁻¹, 79% on O) those are 1.82 and 5.3, and for the highest (681 cm⁻¹, 73% on O) 0.68 and 1.1.", "If the cell were held, the thermal pressure would grow by 6.58 along a, 6.63 along b and 8.08 along c, in MPa/K. The compliances that turn that into strain, at the volume of 0 K, are S₁₁ = 10.6, S₂₂ = 7.32, S₃₃ = 7.08, S₁₂ = −1.22, S₁₃ = −4.83 and S₂₃ = −1.52 per TPa.", "Zero-point motion changes the static crystal's volume by +1.00%, and warming to 300 K by a further +1.47%. That takes the bulk modulus from the static crystal's 105.5 GPa to 95.7. The heat capacity at 300 K is 19.1 J/(K·mol of atoms) at constant volume, and 20.1 at constant pressure."]}, "run_times": {"this_calculation": ["The learned potential PET-OMat, relaxation (14 atoms): 14 s on 4 vCPUs (AMD EPYC).", "The learned potential PET-OMat, relaxation, and quasi-harmonic phonons in supercells (14-atom unit cell): 2.1 min on 4 vCPUs (AMD EPYC).", "Together these used 9.5 vCPU-minutes."]}}